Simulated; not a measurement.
{"formula": "Ga2SnF8", "space_group": "P-3m1", "property": "effective masses", "method": {"name": "r²SCAN without spin–orbit coupling or phonons, as the bare bands' conductivity masses, averaged over each edge's carriers at 300 K", "program": "The DFT code and BoltzTraP2 26.3.1", "known_error": "In our tests against HSE06 with spin–orbit coupling, r²SCAN's mean masses were 8% off for the electrons of 12 semiconductors and 13% off for the holes of nine, which were mostly too light."}, "notes": ["A carrier's mass is the harmonic mean over directions.", "The distance to the next band is the least at one k-point, among the states within 0.1 eV of the edge.", "Spin–orbit coupling on its heavy atoms can change the masses markedly.", "The remaining notes are on the crystal's structure and ground state.", "The gap of a halide in r²SCAN is typically 25 to 35% too narrow, by our tests."], "values": {"electron_mass_mₑ": 1.0, "electron_masses_by_direction_mₑ": {"in the ab plane": 2.0, "along c": 0.5}, "electron_density_of_states_mass_mₑ": 1.2, "effective_density_of_conduction_states_at_300_K_per_cm3": 3.4e+19, "conduction_bottom_at": "A", "distance_to_the_next_conduction_band_eV": 3.53, "hole_mass_mₑ": 2.8, "hole_masses_by_direction_mₑ": {"in the ab plane": 7.7, "along c": 1.2}, "hole_density_of_states_mass_mₑ": 5.5, "effective_density_of_valence_states_at_300_K_per_cm3": 3.3e+20, "valence_top_at": "H", "distance_to_the_next_valence_band_eV": 2.24}, "structure": {"cell": {"a": 6.868, "c": 3.85}, "sites": [["Ga", "2d", "1/3", "2/3", 0.2596], ["Sn", "1a", 0, 0, 0], ["F", "2d", "1/3", "2/3", 0.7593], ["F", "6i", 0.1821, 0.8179, 0.2604]], "relaxed_in": "r²SCAN", "starting_structure": "a calculated one from the Alexandria database"}, "ground_state": {"method": "r²SCAN", "program": "dft", "energy_above_hull_meV_per_atom": 131, "magnetic_order": "none"}, "run_times": {"this_property": ["r²SCAN single point with band energies (11 atoms, 72 k-points, bands at 54 k-points): 9 s on 4 vCPUs (AMD EPYC).", "r²SCAN single point with band energies, 4 runs (11 atoms, 72 k-points): from 7 s (bands at 130 k-points) to 9 s (bands at 320 k-points) on 16 vCPUs (AMD EPYC), summing to 32 s.", "BoltzTraP2, band interpolation and Boltzmann transport (11 atoms, 2 bands, 397 irreducible k-points): 5 s on 4 vCPUs (AMD EPYC).", "Together these used 9.5 vCPU-minutes."]}}